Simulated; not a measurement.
{"material": "amorphous SiO₂/largely crystalline HfO₂ with an oxide layer of B, at 10.9×10¹⁴ cations/cm²", "family": "thinner and thicker dipole layers between amorphous silica and largely crystalline hafnia", "design": {"dopant": "B", "codopant": null, "share": 50, "cations": 12}, "added_cations_1e14_per_cm2": {"B": 10.88}, "method": "Learned potentials made this structure. NEP89 quenched the two films, and PET-MAD relaxed them, and then, with every mass set to 25 u, melted the middle of the stack at 5000 K, held it at 3200 K for 4.5 ps, cooled it to 1400 K in 9 ps and then to 100 K, and relaxed it. r²SCAN at 500 eV (PAW, Γ point, dipole correction) then relaxed it for up to 12 steps, towards 0.12 eV/Å. Atoms tagged 0 stayed where the potentials put them, and those tagged 2 moved as one body. The undoped stacks' and crystalline oxides' values were calculated beforehand in the DFT code, with the same PAW files. A threshold shift is the vacuum step of a blank, which is the same stack with a layer of HfO₂, less this stack's. The blank's layer has as many cations as this one. What HSE06 adds to the blank is taken from a blank with eight. No cell was tested for whether bonds still join the silica to the hafnia.", "check_against_measurements": "At this dose the method failed its check. With La, Al and Y, mean shifts from the blank were 0.37 V off, where predicting no shift gives 0.29, though the three came out in the measured order. From the stack with no layer, which wasn't the check's zero, they were 0.20 V off. The measured values were interpolated or scaled from other doses, and the other elements and quantities are unchecked at this one. No measured shift was compared for B.", "limits": "There is no silicon channel, gate metal or fixed charge, and the layer was put at the interface by hand. The potentials have no explicit long-range electrostatics. PET-MAD's energies favour large dipoles more than r²SCAN's do, so it probably exaggerates differences between layers. The slab's free faces can set its gap. The melt's height is fixed by an assumed volume for each oxide, which the added thickness mostly repeats.", "note": "This is one small glass. Its step scatters from glass to glass by 0.6 to 1.2 V, depending on the layer, so only the mean of many is a prediction. A state's shares are as the DFT code divides it among the atoms, and another division would give other shares.", "zero_of_the_shifts": "The blank only adds HfO₂ to HfO₂, which should shift nothing, yet its vacuum step lies 0.41 ± 0.05 V from that of the stack with no layer, for an unknown cause. So the zero of these shifts is unsure by about that much, and those from the blank were mostly more negative than the measured ones. This layer's mean shift is negative from the blank and positive from the stack with no layer, so the calculation doesn't show which way it moves a threshold.", "threshold_shift_of_all_cells_V": {"mean": -0.184, "standard_error": 0.105, "cells": 127, "mean_from_the_stack_with_no_layer": 0.22}, "r2SCAN": {"vacuum_step_hafnia_less_silica_eV": -0.657, "slab_gap_eV": 4.375, "highest_filled_state_shares": {"Si": 0.0, "O": 0.95, "Hf": 0.04, "B": 0.01}, "lowest_empty_state_shares": {"Si": 0.0, "O": 0.39, "Hf": 0.57, "B": 0.03}, "threshold_shift_V": -0.956, "largest_force_left_eV_per_angstrom": 0.073, "dopants": {"B": {"effective_coordination_number": 2.95, "oxygen_bond_angstrom": 1.367, "share_of_its_oxygens_on_Si": 0.3, "share_of_its_oxygens_on_Hf": 0.57}}, "Si_O_Si_bridges": 42, "oxygens_on_one_Si": 12, "O_O_bonds": 0}, "structure_from_the_learned_potentials": {"cell_angstrom": [10.5, 10.5, 30.0], "elements": "Si O Si O O Si Si O Si O O O O Si O Si O O O O Si O Si O O Si Si Si O O O O Si O O Si O O O Si O O O Si O Si O O O O O O O Si Si O O O O O O O Si Si Si O Si O O Si O O Hf Hf Hf Hf Hf O O O Hf Hf O Hf Hf O O O O O O Hf O O O O O O Hf Hf O Hf O O O O O O Hf O O O Hf O Hf O Hf Hf O O O O O Hf O Hf O O O O O Hf Hf O Hf Hf O O O O O O O O B B O B O B B O B B O B B B O O O O O O O O O B O O O O O B", "tags": "111100101001000000000101111000010101001010100010101100110001111111110011222122222111221121121212111112121112121222121121221212121221122121112122111111111111111111111111111111", "positions_angstrom": [[7.078, 4.747, 9.315], [5.574, 2.146, 11.883], [4.829, 3.146, 10.874], [5.339, 6.841, 15.718], [0.617, 8.298, 5.961], [5.634, 7.336, 8.642], [6.947, 4.457, 14.059], [6.863, 6.361, 9.091], [10.476, 9.263, 12.36], [8.092, 10.269, 8.037], [0.619, 5.64, 6.097], [4.881, 7.924, 9.94], [3.835, 1.949, 5.471], [0.667, 4.243, 6.927], [4.625, 6.351, 7.815], [8.202, 0.136, 6.443], [4.425, 3.103, 7.712], [7.179, 9.641, 5.631], [0.771, 4.534, 8.525], [8.822, 2.155, 8.671], [4.677, 1.736, 8.55], [5.759, 4.057, 9.93], [8.435, 2.931, 7.304], [2.736, 9.536, 9.775], [7.876, 3.517, 13.094], [2.546, 4.942, 11.539], [5.363, 0.626, 12.41], [1.352, 7.004, 6.557], [7.817, 1.752, 6.32], [5.42, 7.312, 5.469], [9.778, 3.491, 6.604], [0.432, 9.486, 10.829], [3.579, 0.453, 6.114], [9.786, 2.532, 11.579], [2.006, 3.444, 6.494], [3.868, 8.893, 10.749], [9.753, 10.49, 5.962], [1.272, 7.04, 8.19], [3.208, 8.057, 11.973], [5.799, 8.831, 6.036], [4.738, 10.135, 11.3], [2.869, 7.014, 6.008], [3.957, 4.205, 11.691], [7.788, 0.97, 9.086], [6.238, 1.427, 8.874], [0.658, 9.84, 6.459], [8.2, 4.361, 10.445], [2.009, 0.063, 5.904], [10.225, 6.45, 10.171], [0.725, 9.852, 8.068], [8.018, 0.435, 10.592], [9.112, 10.087, 12.56], [3.978, 0.544, 7.692], [3.627, 3.347, 6.316], [9.62, 6.572, 11.664], [1.143, 1.291, 10.035], [5.976, 8.555, 7.628], [4.214, 4.76, 5.718], [7.401, 4.099, 7.827], [2.484, 5.93, 12.831], [10.413, 7.663, 12.563], [3.953, 2.121, 9.95], [8.873, 3.847, 11.85], [1.007, 5.942, 9.316], [0.88, 2.258, 11.342], [5.478, 3.752, 14.128], [1.255, 10.192, 9.61], [9.753, 5.122, 12.371], [4.566, 9.791, 5.553], [4.319, 6.324, 6.213], [1.473, 3.762, 11.295], [2.34, 5.865, 10.225], [6.791, 4.349, 22.999], [9.379, 2.596, 24.098], [4.128, 9.598, 24.09], [6.786, 6.164, 16.842], [9.381, 9.596, 24.095], [8.232, 0.849, 24.523], [5.382, 6.097, 22.514], [2.661, 6.098, 22.71], [1.545, 4.349, 23.001], [0.429, 6.134, 20.252], [9.29, 2.868, 18.854], [5.461, 2.573, 20.317], [9.378, 6.095, 24.097], [5.422, 4.352, 24.474], [10.419, 10.132, 18.331], [7.058, 1.404, 20.86], [0.172, 7.851, 24.464], [2.408, 6.002, 19.31], [1.714, 1.981, 16.052], [1.545, 7.849, 22.994], [7.317, 8.076, 13.694], [8.231, 4.349, 24.525], [2.747, 9.738, 18.609], [0.172, 4.344, 24.471], [5.662, 5.78, 18.389], [8.083, 7.077, 18.415], [2.297, 3.963, 19.11], [9.399, 8.478, 17.391], [4.386, 0.893, 20.379], [6.794, 7.844, 22.995], [1.385, 4.42, 20.922], [2.658, 2.601, 22.714], [0.556, 7.611, 18.377], [1.68, 0.235, 20.836], [4.318, 0.615, 13.665], [0.134, 2.591, 22.515], [1.533, 0.569, 17.713], [7.912, 6.095, 22.704], [6.126, 2.47, 18.47], [5.379, 2.607, 22.514], [6.795, 0.849, 22.996], [2.658, 9.6, 22.702], [8.809, 2.375, 20.73], [5.421, 0.85, 24.462], [2.502, 1.017, 14.254], [2.622, 7.677, 18.376], [8.232, 7.842, 24.523], [4.129, 7.891, 19.941], [7.907, 2.6, 22.709], [2.982, 7.852, 24.521], [9.231, 7.846, 20.313], [4.129, 2.6, 24.1], [9.292, 4.706, 20.319], [1.542, 0.848, 22.996], [9.514, 0.637, 20.767], [2.981, 0.847, 24.521], [5.322, 3.002, 16.371], [0.13, 9.6, 22.51], [5.422, 7.849, 24.466], [3.473, 9.767, 20.623], [5.223, 5.945, 20.262], [2.981, 4.352, 24.531], [4.13, 6.099, 24.1], [0.062, 9.565, 20.392], [5.381, 9.594, 22.507], [2.719, 3.982, 17.058], [6.796, 9.579, 15.393], [6.514, 4.34, 20.904], [0.137, 6.094, 22.517], [1.405, 7.962, 20.89], [0.172, 0.844, 24.47], [7.904, 9.596, 22.713], [9.747, 4.11, 19.143], [4.814, 3.218, 15.154], [1.906, 10.08, 15.696], [8.016, 7.377, 19.804], [8.068, 7.061, 11.712], [7.994, 0.07, 11.923], [3.111, 7.15, 13.01], [1.555, 1.605, 12.674], [5.935, 2.089, 17.214], [7.368, 8.415, 15.006], [1.865, 2.052, 18.834], [7.363, 6.983, 12.9], [0.879, 9.421, 15.034], [7.011, 10.269, 16.581], [4.091, 4.11, 20.041], [6.202, 0.867, 16.679], [6.888, 7.282, 20.558], [6.882, 0.156, 12.698], [3.609, 7.497, 14.22], [7.431, 4.755, 15.573], [0.983, 9.703, 13.641], [6.722, 5.832, 13.225], [3.204, 7.405, 16.549], [2.574, 3.075, 16.135], [8.018, 7.616, 15.949], [7.948, 9.872, 17.462], [0.295, 4.766, 18.555], [10.387, 8.805, 15.655], [3.428, 2.939, 14.968], [4.044, 7.212, 15.499]]}, "structure_after_r2SCAN": {"cell_angstrom": [10.5, 10.5, 30.0], "elements": "Si O Si O O Si Si O Si O O O O Si O Si O O O O Si O Si O O Si Si Si O O O O Si O O Si O O O Si O O O Si O Si O O O O O O O Si Si O O O O O O O Si Si Si O Si O O Si O O Hf Hf Hf Hf Hf O O O Hf Hf O Hf Hf O O O O O O Hf O O O O O O Hf Hf O Hf O O O O O O Hf O O O Hf O Hf O Hf Hf O O O O O Hf O Hf O O O O O Hf Hf O Hf Hf O O O O O O O O B B O B O B B O B B O B B B O O O O O O O O O B O O O O O B", "tags": "111100101001000000000101111000010101001010100010101100110001111111110011222122222111221121121212111112121112121222121121221212121221122121112122111111111111111111111111111111", "positions_angstrom": [[7.062, 4.747, 9.304], [5.617, 2.14, 11.798], [4.819, 3.146, 10.847], [5.183, 6.794, 15.542], [0.617, 8.298, 5.961], [5.634, 7.336, 8.642], [6.848, 4.38, 13.899], [6.863, 6.361, 9.091], [10.483, 9.236, 12.256], [8.092, 10.269, 8.037], [0.619, 5.64, 6.097], [4.874, 7.929, 9.923], [3.835, 1.949, 5.471], [0.667, 4.243, 6.927], [4.625, 6.351, 7.815], [8.202, 0.136, 6.443], [4.425, 3.103, 7.712], [7.179, 9.641, 5.631], [0.771, 4.534, 8.525], [8.822, 2.155, 8.671], [4.677, 1.736, 8.55], [5.731, 4.078, 9.908], [8.435, 2.931, 7.304], [2.774, 9.644, 9.737], [7.826, 3.421, 13.011], [2.546, 4.937, 11.487], [5.408, 0.636, 12.365], [1.352, 7.004, 6.557], [7.817, 1.752, 6.32], [5.42, 7.312, 5.469], [9.778, 3.491, 6.604], [0.435, 9.482, 10.74], [3.579, 0.453, 6.114], [9.776, 2.528, 11.514], [2.006, 3.444, 6.494], [3.876, 8.938, 10.694], [9.753, 10.49, 5.962], [1.272, 7.04, 8.19], [3.101, 8.098, 11.835], [5.799, 8.831, 6.036], [4.821, 10.113, 11.261], [2.869, 7.014, 6.008], [3.93, 4.172, 11.681], [7.788, 0.97, 9.086], [6.238, 1.427, 8.874], [0.658, 9.84, 6.459], [8.19, 4.353, 10.413], [2.009, 0.063, 5.904], [10.265, 6.395, 10.177], [0.725, 9.852, 8.068], [8.037, 0.43, 10.578], [9.132, 10.055, 12.525], [3.978, 0.544, 7.692], [3.627, 3.347, 6.316], [9.607, 6.531, 11.64], [1.108, 1.333, 9.918], [5.976, 8.555, 7.628], [4.214, 4.76, 5.718], [7.401, 4.099, 7.827], [2.451, 5.962, 12.739], [10.395, 7.648, 12.502], [3.934, 2.116, 9.937], [8.846, 3.819, 11.813], [1.04, 5.93, 9.306], [0.862, 2.282, 11.235], [5.362, 3.714, 13.968], [1.27, 10.23, 9.566], [9.694, 5.097, 12.382], [4.566, 9.791, 5.553], [4.319, 6.324, 6.213], [1.435, 3.794, 11.233], [2.412, 5.837, 10.149], [6.478, 4.06, 22.653], [9.066, 2.307, 23.752], [3.815, 9.31, 23.744], [6.652, 6.125, 16.627], [9.068, 9.307, 23.749], [7.919, 0.561, 24.177], [5.069, 5.808, 22.168], [2.347, 5.809, 22.364], [1.232, 4.06, 22.655], [0.062, 5.879, 19.952], [9.067, 2.569, 18.532], [5.127, 2.31, 19.982], [9.065, 5.806, 23.751], [5.109, 4.063, 24.128], [10.227, 10.047, 18.011], [6.73, 1.132, 20.517], [-0.141, 7.562, 24.118], [1.989, 5.794, 18.999], [1.573, 1.847, 15.77], [1.232, 7.56, 22.648], [6.9, 8.017, 13.395], [7.917, 4.06, 24.179], [2.517, 9.49, 18.341], [-0.142, 4.056, 24.125], [5.579, 5.531, 18.107], [7.804, 7.181, 18.116], [1.988, 3.777, 18.789], [9.193, 8.49, 16.985], [4.108, 0.611, 20.106], [6.481, 7.555, 22.649], [1.038, 4.124, 20.572], [2.344, 2.312, 22.368], [0.207, 7.55, 18.107], [1.405, -0.029, 20.498], [4.326, 0.642, 13.576], [-0.18, 2.302, 22.169], [1.396, 0.388, 17.442], [7.599, 5.806, 22.358], [5.899, 2.19, 18.177], [5.066, 2.318, 22.168], [6.482, 0.56, 22.65], [2.344, 9.311, 22.356], [8.496, 2.056, 20.389], [5.108, 0.562, 24.116], [2.47, 0.929, 14.071], [2.291, 7.458, 18.106], [7.918, 7.553, 24.177], [3.839, 7.58, 19.621], [7.594, 2.312, 22.363], [2.668, 7.564, 24.175], [8.966, 7.561, 20.124], [3.815, 2.312, 23.754], [8.934, 4.427, 19.98], [1.229, 0.56, 22.65], [9.189, 0.316, 20.439], [2.668, 0.558, 24.175], [5.014, 3.035, 16.213], [-0.183, 9.311, 22.164], [5.109, 7.56, 24.12], [3.229, 9.474, 20.348], [4.987, 5.684, 19.944], [2.668, 4.063, 24.185], [3.817, 5.81, 23.754], [-0.179, 9.296, 20.037], [5.068, 9.306, 22.161], [2.336, 3.96, 16.732], [6.388, 9.474, 15.128], [6.213, 4.055, 20.568], [-0.176, 5.805, 22.171], [1.136, 7.694, 20.561], [-0.142, 0.555, 24.123], [7.591, 9.307, 22.367], [9.427, 3.843, 18.818], [4.6, 3.234, 14.953], [1.963, 9.936, 15.527], [7.748, 7.263, 19.541], [8.067, 7.035, 11.607], [8.021, 0.079, 11.907], [3.04, 7.206, 12.881], [1.567, 1.563, 12.497], [5.769, 2.072, 16.866], [7.023, 8.353, 14.708], [1.933, 1.83, 18.512], [7.211, 6.91, 12.681], [0.933, 9.327, 14.838], [6.849, 10.334, 16.115], [3.809, 3.927, 19.654], [6.201, 1.041, 16.087], [6.605, 7.104, 20.264], [6.932, 0.215, 12.7], [3.527, 7.603, 14.07], [7.338, 4.711, 15.396], [1.063, 9.678, 13.462], [6.657, 5.709, 12.983], [2.976, 7.164, 16.32], [2.326, 3.022, 15.84], [7.834, 7.616, 15.572], [7.862, 9.988, 16.93], [-0.067, 4.56, 18.222], [10.388, 8.726, 15.373], [3.228, 2.955, 14.695], [3.887, 7.154, 15.326]]}, "run_times": ["melt and quench of 2 cells with the learned potential PET-MAD, 64 runs (174 atoms): 2,327 to 4,877 s each on 4 vCPUs (AMD EPYC, Intel Xeon).", "r²SCAN relaxation, 128 runs (174 atoms): 106 to 581 s each on 16 vCPUs (AMD EPYC, Intel Xeon).", "HSE06 single point, 4 runs (174 atoms): 406 to 969 s each on 16 vCPUs (AMD EPYC, Intel Xeon)."]}